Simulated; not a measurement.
{"formula": "BiTi8O7", "space_group": "Cmmm", "property": "pair of antisites", "of": {"defect": "Bi and Ti on each other's sites", "charge": 0}, "method": {"name": "r²SCAN supercell, relaxed in a fixed cell", "program": "dft", "known_error": "It wasn't checked against measurement; in seven tests a larger cell changed it by up to 0.34 eV, and may change it by more where the two atoms aren't neighbours or leave their sites."}, "notes": ["Those differ slightly, which adds to the error of any difference between the runs, and can by itself fail a check.", "An element's sites are numbered in the order in which the structure lists them.", "The values leave out spin–orbit coupling.", "The remaining notes are on the crystal's structure and ground state.", "Without a U, r²SCAN can turn an insulating oxide or halide with moments into a metal."], "caution": "The crystal's structure or ground state is in some doubt; see the notes after the results.", "structure": {"cell": {"a": 7.791, "b": 16.871, "c": 3.021}, "sites": [["Bi", "2a", 0, 0, 0], ["Ti", "4h", 0.328, 0, 0.5], ["Ti", "4j", 0, 0.2957, 0.5], ["Ti", "8p", 0.184, 0.1713, 0], ["O", "2b", 0.5, 0, 0], ["O", "4j", 0, 0.1778, 0.5], ["O", "8q", 0.1777, 0.3795, 0.5]], "relaxed_in": "r²SCAN", "starting_structure": "a calculated one from the Materials Project"}, "values": {"energy_to_exchange_two_nearby_atoms_eV": null}, "ground_state": {"method": "r²SCAN", "program": "dft", "energy_above_hull_meV_per_atom": 28, "magnetic_order": "ferromagnetic", "kind_of_order_is_decided_in_this_method": false}, "notes_on_the_results": {"notes": ["Its energy isn't settled. It changes the moments of atoms over 5.2 Å away by up to 0.3 μB, so the supercell has left the crystal's magnetic state. In a supercell of 64 atoms that repeats every 9.8 Å, the calculation gave 4.30 eV for the exchange of Bi–Ti2 (5.42 Å). The swap is set against the supercell relaxed without it, which lies 0.02 eV under the undistorted crystal. The cell's net moment changed by −3.82 μB. A lone swap's energy in this crystal may be very different, so nothing here counts as a value. A learned potential (PET-OMat) gave DFT its first guess.", "The remaining notes are on the crystal's structure and ground state.", "The magnetic order is undecided, since the lowest states are too close to rank with confidence. DFT often gives a metal weak moments that the real one lacks, so this one's may not be real."]}, "run_times": {"this_property": ["The learned potential PET-OMat, relaxations of a supercell with an antisite pair (64 atoms, 4 defect positions): 71 s on 16 vCPUs (AMD EPYC).", "r²SCAN relaxation in a fixed cell, 4 runs (64 atoms, 3×3×3 k-mesh, spin-polarised, 7 steps): 5.4 to 6.4 min each on 16 vCPUs (AMD EPYC), summing to 24 min.", "r²SCAN single point, 11 runs: from 1.9 min (16 atoms, 768 k-points, spin-polarised) to 5.0 min (64 atoms, 192 k-points) on 16 vCPUs (AMD EPYC), summing to 40 min.", "r²SCAN single point (16 atoms, 108 k-points, spin-polarised): 29 s on 4 vCPUs (AMD EPYC).", "r²SCAN single point (64 atoms, 192 k-points, spin-polarised): 7.4 min on 32 vCPUs (AMD EPYC).", "r²SCAN relaxation in a fixed cell (64 atoms, 3×3×3 k-mesh, spin-polarised, 12 steps): 64 min on 16 vCPUs (AMD EPYC).", "Together these used 38 vCPU-hours.", "Its runs, timed or not, include those on the perfect crystal."]}}